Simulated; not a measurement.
{"step": "NH3* → NH2* + H*", "face": "ZrSi₂(021)", "about": "Part of a network of reactions for the thermal atomic layer deposition of ZrSi2 on itself. The slab was cut from the crystal at rev-vdW-DF2's lattice (a = 3.698, b = 14.789, c = 3.674 Å), and is 8.9 Å thick, with its lowest 56% of atoms held and Si outermost. In rev-vdW-DF2 it had the lowest surface energy, by only 2.8%, of 36 endings of 9 low-index faces that aren't polar, each in its smallest cell, at chemical potentials midway between those of the film's equilibria with its two neighbouring solids. In rev-vdW-DF2's tests of this slab with Cl, CO and an adatom, a finer k-mesh than the energies' moved an energy of adsorption by up to 0.02 eV (1.3%), a wider cell (where the site was the same) by 0.03 eV (2.3%), and more held layers by 0.10 eV (7.1%), where the percentages are of those energies' mean size. By rev-vdW-DF2's static energies this ending would take up more Si even at the film's Si-poor limit, so a lone fragment here binds to a face that would probably be partly covered.", "method": "Plane-wave PAW DFT in our DFT code. rev-vdW-DF2 made the structures and vibrations, from starts that learned potentials proposed, and r²SCAN+rVV10, optB88-vdW and RPBE are single points on those structures. optB88-vdW is close kin to rev-vdW-DF2, so their agreement shows little, and RPBE has no dispersion, so it binds large fragments too weakly. A star marks what is adsorbed. Each fragment is alone in its cell on a clean face, where a film that grows is crowded and rough. Energies are electronic, with no zero-point energy unless they say so. The slab is Zr18Si36, with its lowest 30 atoms held, in a cell of 0.92 nm² by 25 Å, with a dipole correction. Its k-mesh is 2×2 shifted for structures and 3×3 for energies, which are extrapolated from a Gaussian smearing of 0.2 eV. Each energy had a search for lower electronic states. rev-vdW-DF2's also tested for a magnet, and the other methods have spin only where it found one. Wavenumbers are with the slab held still, so by the reduced mass the stretch of a bond to one of its atoms is too low, by up to about half where that atom is much the lighter. Reactants and products are each at their lowest found, and apart, from runs that aren't among those timed here. Free molecules and solids were relaxed in rev-vdW-DF2 too, in cells and meshes of their own, and each method has one cutoff for them and the slab. Atoms count as bonded within 1.22 times the sum of their covalent radii plus 0.1 Å, and hollows of different stacking aren't told apart.", "search": "The learned potential PET-MAD began 18 scans and 40 guesses with the bonds half made, and refined the lowest, which it also tried at 24 other places. Another learned potential climbed from 32 copies of the lowest tops. DFT tried 2 of the lowest paths, and a lower one may exist. Moves between sites and conformers are taken to be faster than the step. One calculator jumped between all these structures, which is the likely cause of any warning on its trajectory's energy.", "known_errors": ["Against 15 barriers of small molecules on Ru, Rh, Ir and NiAl, derived from measurements (three are those of functionals that match molecular beams, one of them RPBE), the mean absolute error was 0.41 eV (46% of the mean size) in rev-vdW-DF2, 0.50 (55%) in r²SCAN+rVV10, 0.35 (39%) in optB88-vdW and 0.16 (18%) in RPBE. On average rev-vdW-DF2 put the 7 from the gas 0.56 eV (77%) too low, the 5 splittings on the surface 0.29 eV (31%) too low and the 3 recombinations 0.28 eV (22%) too high. In rev-vdW-DF2, 29 differences between them of over 0.2 eV (0.87 on average) were 58% off, and 86% had the right sign. So rev-vdW-DF2 missed our pass mark (0.2 eV and 25%, with differences under 50% off and 85% right in sign). RPBE met it. Trends between faces are barely tested. No measured case had a halogen, a precursor or a large ligand, or was on Mo or a silicide.", "A random 162 steps were searched again on PET-MAD alone, about three times as hard and from another seed. In rev-vdW-DF2 its top was over 0.1 eV lower (about 14% of a typical barrier) in 24, and that much higher in 11. Only 10 of the lower ones were converged saddles that lead to the products, and those were at most 0.5 eV lower.", "As a test of the program alone, VASP made r²SCAN+rVV10 single points on the same structures for 1099 steps of smaller fragments without spin. Its barriers differed from our DFT code's by a mean 0.004 eV (0.6% of their mean size), and by at most 0.03."], "outcome": "The top is a saddle that was converged on DFT's forces, with a negative curvature along its mode. DFT relaxations from its two sides gave the structures before and after it. Those could stop at 0.05 eV/Å, so either may be a shelf and no true minimum.", "top_above_the_reactants_eV": {"rev-vdW-DF2": 0.84, "r²SCAN+rVV10": 0.85, "optB88-vdW": 0.92, "RPBE": 1.0, "range": "0.16 eV, 18% of their mean size (0.08 eV without RPBE)"}, "top_above_the_free_molecule_eV": {"rev-vdW-DF2": -0.12, "r²SCAN+rVV10": -0.18, "optB88-vdW": -0.04, "RPBE": 0.49, "range": "0.67 eV, 323% of their mean size (0.14 eV without RPBE)", "signs": "differ, but only by RPBE's"}, "reaction_energy_eV": {"rev-vdW-DF2": -1.08, "r²SCAN+rVV10": -1.24, "optB88-vdW": -1.07, "RPBE": -0.92, "range": "0.32 eV, 30% of their mean size (0.17 eV without RPBE)", "signs": "agree"}, "rates": {"about": "By transition-state theory, at kT/h over the highest in free energy of the top and the two sides, with no tunnelling, diffusion or count of equivalent paths. Where two fragments meet, a constant is per site, and is to be multiplied by both coverages. The adsorbate's atoms vibrate harmonically on a rigid slab, with imaginary modes and those under 50 cm⁻¹ raised to that, which understates the entropy of what is loosely bound.", "°C": [200, 300, 400], "forward": {"rev-vdW-DF2_zero_point_change_to_the_top_eV": -0.18, "rev-vdW-DF2_prefactor_over_the_top_at_300_°C_per_s": "2.4e+12", "log10_rate_constant_per_s": {"rev-vdW-DF2": [5.2, 6.5, 7.4], "r²SCAN+rVV10": [5.2, 6.5, 7.4], "optB88-vdW": [4.5, 5.9, 6.8], "RPBE": [3.6, 5.2, 6.3], "range": [1.6, 1.3, 1.1], "range_without_RPBE": [0.7, 0.6, 0.6]}}, "backward": {"rev-vdW-DF2_zero_point_change_to_the_top_eV": -0.04, "rev-vdW-DF2_prefactor_over_the_top_at_300_°C_per_s": "1.1e+13", "log10_rate_constant_per_s": {"rev-vdW-DF2": [-7.0, -3.5, -1.0], "r²SCAN+rVV10": [-8.7, -4.9, -2.2], "optB88-vdW": [-7.7, -4.0, -1.5], "RPBE": [-6.9, -3.4, -0.9], "range": [1.8, 1.5, 1.3], "range_without_RPBE": [1.7, 1.4, 1.2]}}, "from_the_gas": {"about": "Of an ideal gas that is trapped at every collision, and then either leaves or takes this step, on 15 sites a nm².", "collisions_per_site_and_s_at_10_Pa": [20000.0, 18000.0, 16000.0], "log10_chance_per_collision": {"rev-vdW-DF2": [-1.4, -1.7, -1.9], "r²SCAN+rVV10": [-0.8, -1.2, -1.4], "optB88-vdW": [-2.2, -2.3, -2.4], "RPBE": [-7.8, -7.0, -6.4], "range": [7.0, 5.8, 5.0], "range_without_RPBE": [1.4, 1.1, 1.0]}}}, "in_rev-vdW-DF2": {"apart": {"NH3*": "N to 1 Zr", "H*": "H to 1 Si and 1 Zr", "NH2*": "N to 1 Si and 1 Zr"}, "along_the_path": {"before": {"eV_against_the_top_on_the_structures_mesh": -0.62, "parting_N1–H2_Å": 1.03, "bonded": "N to 1 Si"}, "top": {"eV_against_the_top_on_the_structures_mesh": 0.0, "parting_N1–H2_Å": 1.37, "bonded": "N to 1 Si and 1 Zr; H to 1 Zr"}, "after": {"eV_against_the_top_on_the_structures_mesh": -1.44, "parting_N1–H2_Å": 2.79, "bonded": "N to 1 Si and 1 Zr; H to 1 Si and 2 Zr"}}, "at_the_top": {"bonds_to_the_slab_Å": {"N1–Si(s)": [1.97], "N1–Zr(s)": [2.5], "H2–Zr(s)": [2.07]}, "own_bonds_Å": {"N1–H3": 1.03, "N1–H4": 1.03}, "bader_charge_e": -0.41, "bader_charges_e": {"N1": -1.29, "H2": 0.09, "H3": 0.4, "H4": 0.4}, "work_function_eV": {"clean": 4.95, "with_it": 4.21}, "d_band_centre_of_the_bonded_atoms_when_clean_eV": 1.3, "largest_move_of_a_slab_atom_Å": 0.22, "wavenumbers_cm-1": "1278i 145 264 424 434 710 892 1101 1427 1504 3259 3371", "structure_Å": "N1 0.00 0.00 0.82; H2 -0.70 1.15 0.61; H3 -0.52 -0.56 1.50; H4 0.76 0.51 1.30; Zr(s) -1.38 0.45 -1.22; Si(s) 0.91 -1.02 -0.61"}}, "notes": ["No barrier was sought between the gas and its adsorbed state."], "run_times": ["a search for a fragment's poses with the learned potential PET-MAD (58 atoms): 94 s on 16 vCPUs (Intel Xeon).", "a search for a step's saddles with the learned potential PET-MAD (58 atoms): 443 s on 16 vCPUs (AMD EPYC).", "rev-vdW-DF2 search for a saddle and its ends in our DFT code, with the learned potential PET-MAD choosing the steps (58 atoms): 822 s on 16 vCPUs (Intel Xeon).", "rev-vdW-DF2 relaxation of a slab in our DFT code (54 atoms): 18 s on 16 vCPUs (AMD EPYC).", "rev-vdW-DF2 single point on a slab in our DFT code, with a search for lower electronic states, 3 runs (54 to 58 atoms): 11 to 97 s each on 16 vCPUs (AMD EPYC).", "r²SCAN+rVV10 single point on a slab in our DFT code, with a search for lower electronic states, 2 runs (54 to 58 atoms): 105 to 187 s each on 16 vCPUs (Intel Xeon).", "optB88-vdW single point on a slab in our DFT code, with a search for lower electronic states, 2 runs (54 to 58 atoms): 19 to 50 s each on 16 vCPUs (AMD EPYC, Intel Xeon).", "RPBE single point on a slab in our DFT code, with a search for lower electronic states, 2 runs (54 to 58 atoms): 14 to 16 s each on 16 vCPUs (AMD EPYC).", "searches for saddles and their ends with a learned potential, and not DFT (58 atoms): 7 s on one shared H100.", "rev-vdW-DF2 force constants of an adsorbate by finite differences in our DFT code (58 atoms): 729 s on 16 vCPUs (Intel Xeon)."]}